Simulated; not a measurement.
{"formula": "Y2Pd3AuSi4", "space_group": "P-4m2", "property": "Mössbauer parameters", "of": {"nucleus": "197Au"}, "method": {"name": "r²SCAN", "program": "dft", "known_error": "Those of linear gold(I) were 11 to 38% too small, and those of square-planar gold(III) up to 1.9 mm/s off, most of all where the measured one is near zero."}, "notes": ["Spin–orbit coupling is left out, which can move the gradients at and beside Au. In our tests it moved some heavy elements' by next to nothing, and Bi's in Bi₂Se₃ by over half.", "The line was fitted to shifts from −1.47 to +2.45 mm/s, so one outside that range may be further off."], "caution": "The crystal's structure or ground state is in some doubt; see the notes after the results.", "values": {"sites": {"Au": {"isomer_shift_mm_per_s": null, "quadrupole_splitting_mm_per_s": -0.78, "Vzz_1e21_V_per_m2": -7.38, "asymmetry": 0, "Vzz_axis": "along c"}}}, "structure": {"cell": {"a": 4.173, "c": 9.979}, "sites": [["Y", "2g", 0, 0.5, 0.2542], ["Pd", "1a", 0, 0, 0], ["Pd", "2g", 0, 0.5, 0.6218], ["Au", "1b", 0.5, 0.5, 0], ["Si", "1c", 0.5, 0.5, 0.5], ["Si", "1d", 0, 0, 0.5], ["Si", "2g", 0, 0.5, 0.8602]], "relaxed_in": "r²SCAN", "starting_structure": "a guess, made by putting other elements into a known structure and scaling its cell"}, "ground_state": {"method": "r²SCAN", "program": "dft", "energy_above_hull_meV_per_atom": 45, "magnetic_order": "none"}, "notes_on_the_results": {"notes": ["The parameters are for atoms at rest. Velocities are for the γ ray of 77.3 keV. The splitting has the sign of eQVzz, for the ground level's tabulated quadrupole moment Q of +547 mb (Stone, IAEA, INDC(NDS)-0833, 2021).", "At Au the isomer shift comes out as +2.92 mm/s.", "By Löwdin's projections in the DFT code, Au's d orbitals hold 9.53 electrons, and dxy + dx²−y² − (dxz + dyz)/2 − dz² is +0.02, with z along the axis of Vzz. These counts move charge from anions to cations, so they compare only between sites with like neighbours, and to about 0.03 electron. A positive imbalance makes Vzz more positive, but uneven p orbitals, which aren't counted, often outweigh it.", "The isomer shift is against a source in Pt, from the density at the nucleus by a straight line that is fitted to the measured shifts of 12 sites. It misses those by nearly a fifth of their range, so the shift isn't given as a value.", "The remaining notes are on the crystal's structure and ground state.", "The crystal lies 45 meV per atom above another structure of this formula, one built by analogy with a form of Eu₂Pd₃AuSi₄, in space group P-4m2 too but with its atoms arranged differently."]}, "run_times": {"this_property": ["r²SCAN single point with electric field gradients (10 atoms, 2,250 k-points): 2.4 min on 4 vCPUs (Intel Xeon).", "r²SCAN single point with electric field gradients on a coarser k-mesh as a check (10 atoms, 1,152 k-points): 49 s on 4 vCPUs (Intel Xeon).", "r²SCAN single point (10 atoms, 486 k-points): 43 s on 4 vCPUs (Intel Xeon).", "Together these used 16 vCPU-minutes."]}}